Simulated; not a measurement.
{"formula": "TaRu", "space_group": "Cmmm", "property": "optical response and colour of a metal", "method": {"name": "r²SCAN", "program": "dft", "known_error": "In our tests on 21 metals, its reflectance near 633 nm missed the measured one by 4 percentage points in the median, but by 19 to 28 in copper, TiN and AuAl₂, and in an earlier test by 38 in VN."}, "notes": ["The spectrum is that of independent particles, without local fields or spin–orbit coupling. The free electrons' damping isn't calculated, but taken as 0.1 eV. The transitions between bands are smeared by 0.1 eV, and their lifetimes, which would smooth peaks and dips, are left out.", "A reflectance is a flat surface's at normal incidence, and the colour is that of its mirror reflection in daylight. They and ε are means over polarisations. The film is free-standing and has that mean ε, and the sunlight is AM1.5G. The sphere is far smaller than the wavelength, and a value for a range is a mean over photon energy. The dip is the lowest clear local minimum from 390 to 750 nm, and its place is only rough.", "The lowest plasmon is taken as the first energy at which ε₁ rises through zero with an ε₂ under 2, or under 5 if that zero is sharp. The strongest peak of energy loss can lie far higher. Over 8 eV ε₁ often grazes zero, so the plasmon can be many eV wide, and another zero could have counted. Its energy hasn't been tested against measurement.", "The remaining notes are on the crystal's structure and ground state.", "A real form can lie above another if it is made at high pressure or temperature. DFT can also misrank two forms, as r²SCAN puts rutile above anatase, and hcp Co above bcc."], "caution": "The crystal's structure or ground state is in some doubt; see the notes after the results.", "values": {"unscreened_plasma_energy_of_free_electrons_eV": 5.89, "least_unscreened_plasma_energy_over_polarisations_eV": 5.8, "polarisation_of_plasmon_and_onset": "none, as they are those of the mean ε", "lowest_plasmon_eV": 16.29, "interband_onset_eV": null, "reflectance_percent": {"450 nm": 54, "550 nm": 53, "633 nm": 54, "650 nm": 54}, "permittivity_at_633_nm": {"ε1": 6.8, "ε2": 26}, "dip_in_reflectance": {"wavelength_nm": 500, "reflectance_percent": 52}, "interband_ε2": {"0.5 eV": 23, "0.75 eV": 17, "1 eV": 21, "1.25 eV": 30, "1.5 eV": 29, "2 eV": 25, "3 eV": 26, "5 eV": 15}, "colour_CIELAB": {"L*": 78, "a*": 1, "b*": -1, "C*": 2}, "sunlight_absorbed_by_an_opaque_piece_percent": 42, "daylight_through_a_10_nm_film_percent": 17, "width_of_hyperbolic_range_eV": 0.0, "absorption_of_a_small_sphere_in_water_um2_per_um3": {"400 to 700 nm": 8.7, "700 to 1350 nm": 4.4}, "mean_interband_ε2_from_800_to_2500_nm": 24}, "structure": {"cell": {"a": 6.122, "b": 6.783, "c": 3.03}, "sites": [["Ta", "4g", 0.2362, 0, 0], ["Ru", "4j", 0, 0.2715, 0.5]], "relaxed_in": "r²SCAN", "starting_structure": "a calculated one from the Alexandria database"}, "ground_state": {"method": "r²SCAN", "program": "dft", "energy_above_hull_meV_per_atom": 52, "magnetic_order": "none"}, "notes_on_the_results": {"notes": ["The free electrons' plasma energy is 5.89 eV (5.8 along a, 5.9 along b and 6.0 along c). The mean ε₁ first rises through zero at 0.97 eV, but with an ε₂ of 24 that is too damped to count as a plasmon. The lowest zero that is sharp, or has little loss, is the plasmon at 16.29 eV.", "Up to 8 eV, the mean ε₂ of the transitions between bands has a local peak of 31 at 1.4 eV. It is already over 1 at 0.3 eV, the lowest energy that is looked at, so no onset is given. A clear window, in which it stays under 1 just above the plasmon, is looked for only where the plasmon lies under 5 eV.", "At 633 nm, depending on the polarisation, it reflects 58% along a, 49% along b and 55% along c, a contrast of 9 points.", "The absorption of a small sphere of it in water has no strong, clear peak between 0.5 and 5 eV, but rises to 36 μm² per μm³ by 5 eV. The sphere's plasmon needs ε₁ near −3.5 and a small ε₂.", "From 3.19 eV to 3.74 eV, ε₁ is negative for one polarisation and positive for another, and that is the widest of several such stretches. But to count as hyperbolic it has to be larger in size than ε₂ in both, and no such range is 0.05 eV wide. Within that stretch it comes nearest at 3.35 eV, where ε is −2.4 + 27i along a, 4.5 + 28i along b and −3.6 + 23i along c.", "The remaining notes are on the crystal's structure and ground state.", "The crystal lies 52 meV per atom above another structure of this formula, one from our own calculations in space group P2/m."]}, "run_times": {"this_property": ["r²SCAN single point with independent-particle optics (4 atoms, 882 k-points, 441-point k-mesh for the optics, 71 bands, k·p interpolation between the k-points): 40 s on 4 vCPUs (Intel Xeon)."]}}